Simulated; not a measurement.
{"formula": "Co3Ni", "space_group": "P4/mmm", "property": "plasma frequency and Fermi velocity", "method": {"name": "r²SCAN", "program": "The DFT code and BoltzTraP2 26.3.1", "known_error": "In our tests on 28 metals, its plasma frequencies missed the measured ones by 13% in the median and were mostly too high, most of all in the magnets Fe and FeSn, at 1.7 and 2.6 times the measured."}, "notes": ["BoltzTraP2 interpolated the bands from 980 irreducible k-points. The sums over the Fermi surface are at 300 K, without spin–orbit coupling. The plasma frequency is Drude's, unscreened. All electrons are taken to have one mean free path λ, which isn't calculated. Correlations that make electrons heavier are left out.", "These are the figures of the magnetic order that is given, and can change much with that order.", "The remaining notes are on the crystal's structure and ground state.", "r²SCAN puts the magnetic metals Cr, Fe and Co too low in energy beside many of their compounds, so one that has been made can seem unstable, most of all where that element is among its competing phases.", "r²SCAN can give a metal moments that are too large, or that the real one lacks, and can choose the wrong order."], "caution": "The crystal's structure or ground state is in some doubt; see the notes after the results.", "structure": {"cell": {"a": 2.469, "c": 7.039}, "sites": [["Co", "1a", 0, 0, 0], ["Co", "2h", 0.5, 0.5, 0.2487], ["Ni", "1b", 0, 0, 0.5]], "relaxed_in": "r²SCAN", "starting_structure": "a calculated one from the Alexandria database"}, "values": {"plasma_frequency_eV": 7.23, "rms_fermi_velocity_1e5_m_per_s": 5.5, "resistivity_times_mean_free_path_1e-16_ohm_m2": 6.73, "lowest_plasma_frequency_eV": 7.18, "highest_plasma_frequency_eV": 7.25, "resistivity_times_mean_free_path_along_best_axis_1e-16_ohm_m2": 6.4, "resistivity_times_mean_free_path_along_worst_axis_1e-16_ohm_m2": 7.5, "spin_polarisation_of_current_percent": 52}, "ground_state": {"method": "r²SCAN", "program": "dft", "energy_above_hull_meV_per_atom": 27, "magnetic_order": "ferromagnetic"}, "notes_on_the_results": {"notes": ["The plasma frequency is 7.25 eV in the ab plane and 7.18 along c, with a root mean square of 7.23.", "The resistivity times λ is 6.40 × 10⁻¹⁶ Ω m² in the ab plane and 7.50 along c, with a harmonic mean of 6.73.", "The mean plasma frequency is 6.29 eV for the majority spin and 3.56 eV for the minority spin, which add in squares. In these sums the two spins have 0.13 and 0.58 states per eV and atom, with root-mean-square velocities of 11.2 and 3.00 × 10⁵ m/s. With one relaxation time, the current's spin polarisation is 52%, in favour of the majority spin.", "The remaining notes are on the crystal's structure and ground state.", "The crystal lies 27 meV per atom above another structure of this formula, one from the Materials Project in space group P6_3/mmc."]}, "run_times": {"this_property": ["r²SCAN single point with band energies (4 atoms, 4,800 k-points, bands at 168 k-points, spin-polarised): 74 s on 4 vCPUs (Intel Xeon).", "r²SCAN single point with band energies, 5 runs (4 atoms, 4,800 k-points, spin-polarised): from 16 s to 30 s (both of those: bands at 320 k-points) on 16 vCPUs (Intel Xeon), summing to 1.7 min.", "BoltzTraP2, band interpolation and Boltzmann transport, 3 runs (4 atoms, 13 bands): from 20 s (168 irreducible k-points) to 28 s (980 irreducible k-points) on 4 vCPUs (AMD EPYC), summing to 69 s.", "Together these used 37 vCPU-minutes."]}}